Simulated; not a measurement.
{"formula": "KIrF6", "space_group": "R-3", "property": "surface energy and band edges", "of": {"face": "(1 1 -2 0)", "termination": "F, with F at 0.39 Å, F at 1.12 Å and KIr at 1.49 Å beneath it as cut"}, "method": {"name": "r²SCAN on a slab, with HSE06 for the band edges that are marked so", "program": "dft", "known_error": "Magnets with a gap are untested, and on ten faces of other crystals ionisation energies were on average 0.8 eV too low in r²SCAN and 0.4 eV off in HSE06, and up to 1.7 and 1.1 too low."}, "notes": ["The slab was started in the crystal's magnetic order, and no other was tried at the face.", "The band edges are the crystal's own, and leave out the face's states in the gap.", "The moments are sizes, for each element's outermost atoms, however deep those lie. Each is within a sphere whose radius is about 0.4 of its atom's shortest bond, so a change in that bond at the face changes the value by that alone.", "The cut breaks 12.9 K–F (2.85 Å) bonds per nm², for the two new faces together.", "The slab's atoms weren't shaken in DFT, so any distortion that orders the orbitals at the face may have been missed. In our tests with a U on six faces whose ions have a choice of orbitals, shaking lowered two surface energies, by 12 and 23%.", "The slab is bare and stoichiometric. A learned potential (PET-OMat) chose its cut and starting positions, from which r²SCAN relaxed it, with its middle held. A reconstruction may have been missed.", "The values leave out spin–orbit coupling.", "The remaining notes are on the crystal's structure and ground state.", "The magnetic orders were compared without spin–orbit coupling, which is strong on Ir, and can change which is lowest.", "r²SCAN can choose the wrong magnetic order, or give one to a crystal that really has none."], "caution": "Some of these results are doubtful; see the notes after them.", "structure": {"cell": {"a": 7.437, "c": 7.307}, "sites": [["K", "3a", 0, 0, 0], ["Ir", "3b", 0, 0, 0.5], ["F", "18f", 0.0632, 0.2295, 0.6524]], "relaxed_in": "r²SCAN", "starting_structure": "a calculated one from the Materials Cloud three-dimensional crystals database, as copied in the data set Massive Atomic Diversity", "slab": {"atoms": 48, "thickness_A": 22.5, "surface_cell": {"a": 4.87, "b": 6.53, "gamma": 101.7}}}, "values": {"surface_energy_J_per_m2": 0.12, "ionisation_energy_eV": 7.49, "electron_affinity_eV": 7.01, "ionisation_energy_hse06_eV": 8.76, "electron_affinity_hse06_eV": 6.76, "gap_at_face_eV": 0.31, "filled_surface_states_above_valence_top_eV": 0.17, "tensile_surface_stress_averaged_over_directions_N_per_m": 0.1, "outer_atoms_move_out_from_slab_middle_A": {"F": 0.1}, "moment_within_spheres_of_topmost_atoms_μB": {"Ir": 0.88}, "their_moment_within_spheres_in_the_crystal_μB": {"Ir": 0.9}}, "ground_state": {"method": "r²SCAN", "program": "dft", "energy_above_hull_meV_per_atom": 0, "magnetic_order": "antiferromagnetic"}, "notes_on_the_results": {"notes": ["The face is weakly bound and r²SCAN lacks long-range dispersion forces, so its surface energy may be too low.", "The remaining notes are on the crystal's structure and ground state.", "In its magnetic order, a distortion strains the crystal by up to 1.6% and shifts atoms by up to 0.04 Å, which is averaged out in the structure that is given.", "Without a U, the gap in r²SCAN of a compound with moments on an open d shell can be several times too narrow.", "By the formula's charges, its Ir has four 5d electrons, and in an octahedron spin–orbit coupling usually leaves such an ion with no moment (J = 0). So the real crystal may well have no moments on Ir, and no order of them. In our tests K₂OsBr₆ and Ba₂YIrO₆ kept their moments even with the coupling, though both are really non-magnetic (Warzanowski et al., doi:10.1103/PhysRevB.108.125120, 2023; and Hammerath et al., arXiv:1707.06027, 2017)."]}, "run_times": {"this_property": ["The learned potential PET-OMat, first guess at the structure, which DFT may not use (16 atoms): 12 s on 4 vCPUs (AMD EPYC).", "The learned potential PET-OMat, screening and relaxations of candidate slabs, 3 runs (at most 96 atoms): from 87 s (1 face) to 8.6 min (14 faces) on 16 vCPUs (AMD EPYC), summing to 12 min.", "r²SCAN relaxation in a fixed cell, 6 runs (spin-polarised, cell with vacuum): from 1.9 min (32 atoms, 20 k-points, 8 steps) to 9.0 min (96 atoms, 8 k-points, 12 steps) on 16 vCPUs (AMD EPYC), summing to 24 min.", "r²SCAN single point, 12 runs (spin-polarised): from 13 s (16 atoms, 150 k-points) to 5.8 min (96 atoms, 15 k-points, cell with vacuum) on 16 vCPUs (AMD EPYC), summing to 20 min.", "r²SCAN single point with band energies, 4 runs (spin-polarised): from 11 s (16 atoms, 90 k-points, bands at 1 k-point) to 7.2 min (96 atoms, 15 k-points, bands at 17 k-points, cell with vacuum) on 16 vCPUs (AMD EPYC), summing to 15 min.", "r²SCAN single point with band energies (16 atoms, 36 k-points, bands at 1 k-point, spin-polarised): 8 s on 4 vCPUs (AMD EPYC).", "HSE06 single point with band energies (16 atoms, 36 k-points, bands at 3 k-points, spin-polarised): 34 s on 16 vCPUs (AMD EPYC).", "HSE06 single point, 3 runs (spin-polarised, cell with vacuum): from 3.0 min (32 atoms, 12 k-points) to 8.6 min (64 atoms, 6 k-points) on 16 vCPUs (AMD EPYC), summing to 15 min.", "Together these used 23 vCPU-hours.", "These runs were for 3 cuts of its faces together."]}}